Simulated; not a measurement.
{"defect": "a dangling bond on Ge, backed by two Si and one Ge", "passivant": "OH", "place": "1.4 Å into the Si₀.₂₅Ge₀.₇₅ from interface 1, relaxed Si₀.₂₅Ge₀.₇₅(001) under SiO₂", "stack": "SiO₂ on relaxed Si₀.₂₅Ge₀.₇₅(001)", "series": ["one dangling bond's passivants (at H107, a dangling bond on Ge, backed by two Si and one Ge) in a stack of SiO₂ on relaxed Si₀.₂₅Ge₀.₇₅(001), by the passivant", "OH on the dangling bonds in a stack of SiO₂ on relaxed Si₀.₂₅Ge₀.₇₅(001)", "OH, at the dangling bond that H107 leaves in a stack of SiO₂ on relaxed Si₀.₇₅Ge₀.₂₅(001), and in stacks of the same bonding, by the channel's share of Ge"], "model": "The clean cell has 212 atoms and is 11.2 × 11.2 Å in the plane. It repeats 18 Å of Si₀.₂₅Ge₀.₇₅ and 12 Å of amorphous SiO₂, with no vacuum. In the plane the Si₀.₂₅Ge₀.₇₅ has r²SCAN's lattice constant (a = 5.611 Å). The alloy is ordered, but its atoms that bond to the film's anions are all Si, and those that bear H are Ge. Its band edges are those of a 16-atom cell of another order, which in r²SCAN lay within 0.06 eV (about 10% of the gap) of the mean of six random 64-atom ones. The film is one small, fully bonded network of about 2.2 g/cm³, which stands in for the glass. The channel's atoms with one, two and three bonds to O number 5, 2 and 1 at interface 1, and 4, 3 and 2 at interface 2. The cell has the bonds of a model of SiO₂ on relaxed Si₀.₅Ge₀.₅(001). That is one of 48 networks that were annealed by switching bonds under a model of springs, with four H atoms on chosen sorts of site. The learned potential PET-MAD relaxed the lowest, and r²SCAN chose among eight for a low energy, a clean gap, a small field in the channel and a usual density. The cell was aged until 47 anneals and pushes with PET-MAD proposed nothing that r²SCAN put 0.01 eV lower. r²SCAN then relaxed its atoms and its period. A real interface has many local structures, and this is only one. The alloy's order has two planes of pure Ge and two of half Ge in turn, which a trend with depth will follow.", "method": "Plane-wave PAW DFT in our DFT code, with waves that fade out about a cutoff of 510 eV and end at 561, the one k-point (¼, ¼, ¼) and 0.01 eV of Gaussian smearing. The meta-GGA r²SCAN and the screened hybrid HSE06 each relaxed all the atoms, at a fixed lattice. The learned potential PET-MAD, which knows no charge, relaxed 12 starts of the bare defect and 50 with the passivant, and proposed their forms. Rough neutral single points, and then the relaxed states' orbitals, suggested which charges could be stable with the Fermi level between about -1.6 and 2.5 eV on HSE06's scale below. No charge past ±4 was tried, nor past ±2 in a cell that differs from the clean one only by an O atom or an added H. r²SCAN relaxed the likeliest forms, and any that were built by rule, with the charge +1, 0 or −1 when bare and 0 with the passivant. In each charge that the passivated one held, it also relaxed any new form among the lowest two that another learned potential found from those forms and 32 or more distortions. For the passivated defect that search had two rounds, whose starts and forms are counted together, repeats included. The second had more and other distortions, and handed up to twice as many forms to r²SCAN. HSE06 relaxed the lowest of them, and further starts. Each charge's lowest state was then solved again with a free spin and a search for lower electronic states. A charge counts only if it stays at the defect, and its periodic images are removed by this study's own solution of Komsa and Pasquarello's model for layered dielectrics. The single points are only of the charges that HSE06 holds. So small a cell can't show a shallow level. A layer's band edges are calculated apart, in the same functional on a k-mesh, and lined up by the potential at its inner atoms. They are the bulk material's, and lack a thin layer's confinement, though a monolayer's are those of the lone sheet. A crystal's have r²SCAN's shift from spin–orbit coupling, which nothing else has, and a glass's lie in the tails of its bands. No energy has vibrations or temperature.", "known_errors": "Against 10 measured activation energies of H₂'s reaction with dangling bonds and of the H's loss, with zero-point terms, HSE06 was 0.35 eV off on average (16% of their size). That missed our marks, but beat predicting no change between like cases. The others' mean misses were: HISS 0.36 eV (17%), r²SCAN 0.39 eV (18%). At the Si and Ge of a channel, its barriers counted from H₂ in the gas were on average 0.33 eV too low (21%), and its energies to free an H atom 0.48 eV too high (18%). Some of the measured barriers count from H₂ dissolved in the oxide, which could move that first error by 0.1 eV (6%) either way. Those are all in Si, SiGe, SiC or SiO₂, and no other material's, passivant's or step's energy was checked. r²SCAN's anharmonic X–H stretches were on average 2.6% from 12 measured ones, some of them on free surfaces. That failed our check, as it did no better between like cases than predicting no change. Against 10 measured levels of dangling bonds at Si and SiC under SiO₂, HSE06 was 0.58 eV off on average (28% of the gap). That failed our check, as it did no better between like cases than predicting no change. On Si its +1/0 levels were on average 0.31 eV too low (28%), and its 0/−1 levels 0.13 eV too high (12%). On SiC those of a C adatom over a second-layer C, which may not be the measured centre, were 2.01 eV too high (62%). Against 46 measured levels of main-group defects in bulk crystals, placed in the middle of such stacks' channels, HSE06 gave a value for 43, and was 0.13 eV off on average (7% of the gap). That missed our marks, but beat predicting no change between like cases. Against 24 measured levels of transition metals placed likewise, HSE06 was 0.18 eV off on average (13% of the gap). That passed our check. Against 9 measured levels in insulators, which are less surely assigned, HSE06 gave a value for 7, and was 0.54 eV off on average (8% of the insulator's calculated gap), mostly too low. That missed our marks, but beat predicting no change between like cases. Against 36 measured valence offsets at insulators, HSE06 was 0.73 eV off on average (36% of their size), mostly too low. That missed our marks, but beat predicting no change between like cases. HSE06's isotropic hyperfine couplings were a median of 22% from 9 measured ones. That missed our marks, but beat predicting no change between like cases. This stack's HSE06 barrier for electrons from Si₀.₂₅Ge₀.₇₅ into amorphous SiO₂, as a mean over its interfaces, is 0.81 eV (26%) under one laboratory's measurement. A 4×4 k-mesh moved r²SCAN's formation energies of seven defects by up to 0.03 eV (about 1%) in a stack on Si that is 12 Å wide, and a Si vacancy's by 0.18 eV (about 5%) in one of 11 Å. The search for forms had one round unless the method says two, and it can miss a lower one, above all in a glass. After one round, a harder search put some charge over 0.1 eV lower in r²SCAN in 18 of 70 random defects, by 0.55 eV on average (19% of those formation energies) and up to 1.3. After two, a third round did so in 8 of 50 others, by 0.47 eV on average (23% of those formation energies) and up to 1.0. A state with fewer than two unpaired electrons had our DFT code's light search for lower electronic states, and its standard one lowered none of 180 such states. In 139 defects, VASP's r²SCAN levels on the same structures differed by 0.02 eV on average (0.8% of the first layer's HSE06 gap). In 73 cases drawn at random, a wider search from another seed found a passivated form over 0.1 eV lower in r²SCAN for 21, by up to 3.44 eV (74% of its binding energy). In 69 cases, VASP's r²SCAN binding energy on the same structures differed by 0.03 eV on average (0.5%).", "notes": ["The stack was built round an H atom at this site, so a larger passivant may have less room than one that was there as the insulator grew.", "In each charge the search preferred forms in which the passivant stays as a cap on that atom. One with other bonds can be lower.", "Bare: At a level outside the gap of Si₀.₂₅Ge₀.₇₅, one of the two charges would in time give its carrier to those bands. It stays at the defect here, since this thin cell's gap is wider or its own atoms hold it.", "With the passivant: No other charge was run, as no form had an orbital at the defect that could take one in that range. This cell can't show a shallow level.", "With the passivant: In charge 0 it lies 0.1 Å into the Si₀.₂₅Ge₀.₇₅ from interface 1, relaxed Si₀.₂₅Ge₀.₇₅(001) under SiO₂."], "conventions": "Edges, levels and orbitals count from each functional's own valence edge of Si₀.₂₅Ge₀.₇₅, where that layer comes nearest to the bare defect. A built-in field makes that edge vary with depth, which moves any energy that changes the charge. A binding energy is what it takes to remove the passivant, and a reaction energy is negative where passivation gives energy off. An energy at an edge or at mid-gap has the Fermi level there in Si₀.₂₅Ge₀.₇₅, and each defect in its lowest held charge. Atoms keep their numbers in the clean stack, added ones follow those, and z runs across the layers. Each near atom is at its periodic image nearest the defect, so a bond may cross the cell's edge. An IAO charge is an atom's charge in our DFT code's intrinsic atomic orbitals.", "band_edges_eV": {"HSE06": {"Si₀.₂₅Ge₀.₇₅": {"valence": 0.0, "conduction": 0.83}, "amorphous SiO₂": {"valence": -4.36, "conduction": 3.12}}, "HISS": {"Si₀.₂₅Ge₀.₇₅": {"valence": 0.0, "conduction": 1.11}, "amorphous SiO₂": {"valence": -4.92, "conduction": 3.62}}, "TASK": {"Si₀.₂₅Ge₀.₇₅": {"valence": 0.0, "conduction": 0.82}, "amorphous SiO₂": {"valence": -4.1, "conduction": 4.4}}, "r²SCAN": {"Si₀.₂₅Ge₀.₇₅": {"valence": 0.0, "conduction": 0.48}, "amorphous SiO₂": {"valence": -3.72, "conduction": 2.64}}, "G₀W₀ from HSE06, in the bulk crystal, on HSE06's scale, with no like correction to the defect's levels": {"known_error": "G₀W₀'s edges aren't shown to be better than the hybrids'. It has no vertex terms or vibrations, its gap of Si is 1.41 eV, or 26% over the 1.12 measured at room temperature, and a start from r²SCAN made seven crystals' gaps 6 to 15% narrower.", "Si₀.₂₅Ge₀.₇₅": {"valence": -0.53, "conduction": 0.48}}}, "binding_energy_eV": {"against a free OH radical": {"with both in charge 0": {"HSE06": 3.48, "HISS": 3.57, "r²SCAN": 3.61}, "at the valence edge": {"HSE06": 3.48, "HISS": 3.52, "r²SCAN": 3.61}, "at mid-gap": {"HSE06": 3.48, "HISS": 3.57, "r²SCAN": 3.61}, "at the conduction edge": {"HSE06": 3.16, "HISS": 3.24, "r²SCAN": 3.42}}}, "reaction_energy_at_mid-gap_eV": {"exchanging atoms with O₂ molecules and H₂ molecules": {"HSE06": -3.09, "HISS": -3.34, "r²SCAN": -3.16}, "from H₂O, giving off 1/2 H₂": {"HSE06": -0.48, "HISS": -0.58, "r²SCAN": -0.67}}, "effect on the gap of Si₀.₂₅Ge₀.₇₅": {"bare, it has a deep level in the gap; with the passivant, it is neutral across the gap": ["HSE06", "HISS", "r²SCAN"]}, "lowest_held_charges_as_the_Fermi_level_rises_through_that_gap": {"bare": {"HSE06": ["0", "−1"], "HISS": ["+1", "0", "−1"], "TASK": ["0", "−1"], "r²SCAN": ["0", "−1"]}, "passivated": {"HSE06": ["0"], "HISS": ["0"], "r²SCAN": ["0"]}}, "charge_transition_levels_eV": {"bare": {"+1/0": {"HSE06": -0.04, "HISS": 0.05, "TASK": -0.32, "r²SCAN": -0.28}, "0/−1": {"HSE06": 0.51, "HISS": 0.78, "TASK": 0.41, "r²SCAN": 0.29}}, "passivated": "No deep level was found."}, "agreement_of_the_functionals": {"spread_of_the_binding_energy_at_mid-gap": "0.13 eV, or 4% of HSE06's binding energy", "all_give_the_reaction_with_the_elements_one_sign": true, "all_give_one_effect_on_the_gap": true}, "bare_at_mid-gap_in_HSE06": [{"charge": "0", "net_spin_moment_mu_B": 1, "atoms": [{"atom": "Ge100", "bonds_angstrom": {"Si92": 2.375, "Si97": 2.433, "Ge93": 2.45}, "bond_angles_degrees": [102.0, 108.6, 120.0], "iao_charge": -0.05, "iao_charge_in_the_clean_stack": 0.01}], "largest_move_of_a_host_atom_angstrom": {"within 5 Å": 0.08, "beyond": 0.05}, "hirshfeld_spins": {"Ge100": 0.53}, "hyperfine_couplings_MHz": [{"atom": "Ge100", "isotope": "Ge-73", "isotropic": -133.5, "principal_values": [-187.8, -106.5, -106.4]}, {"atom": "Si97", "isotope": "Si-29", "isotropic": -15.4, "principal_values": [-23.1, -11.9, -11.0]}, {"atom": "Ge83", "isotope": "Ge-73", "isotropic": -17.0, "principal_values": [-19.3, -16.0, -15.5]}, {"atom": "Ge82", "isotope": "Ge-73", "isotropic": -14.9, "principal_values": [-16.7, -14.4, -13.7]}], "localised_orbitals": [{"eV": -0.35, "spin": "up", "filling": 1.0, "share_on_the_near_atoms": 0.7, "largest_shares": {"Ge100": 0.37, "Si92": 0.06, "Ge93": 0.06}}, {"eV": 0.93, "spin": "down", "filling": 0.0, "share_on_the_near_atoms": 0.67, "largest_shares": {"Ge100": 0.34, "Si92": 0.06}}], "included_correction_for_periodic_images_eV": 0.0}], "passivated_in_HSE06": [{"charge": "0", "net_spin_moment_mu_B": 0, "atoms": [{"atom": "O213", "bonds_angstrom": {"H214": 0.963, "Ge100": 1.782}, "bond_angles_degrees": [115.9], "iao_charge": -0.8}, {"atom": "H214", "bonds_angstrom": {"O213": 0.963}, "iao_charge": 0.37}, {"atom": "Ge100", "bonds_angstrom": {"O213": 1.782, "Si92": 2.376, "Si97": 2.446, "Ge93": 2.483}, "bond_angles_degrees": [97.0, 101.6, 105.7, 108.1, 118.6, 122.8], "iao_charge": 0.42, "iao_charge_in_the_clean_stack": 0.01}], "new_bonds_angstrom": {"Ge100–O213": 1.78, "O213–H214": 0.96}, "largest_move_of_a_host_atom_angstrom": {"within 5 Å": 0.2, "beyond": 0.16}, "included_correction_for_periodic_images_eV": 0.0, "near_atoms_angstrom": {"O213": [-0.32, -0.19, 0.39], "H214": [0.48, -0.11, 0.92], "Ge100": [-0.17, 0.3, -1.31], "O156": [1.53, -0.4, 2.27], "O183": [0.52, 2.67, 0.56], "O195": [-2.05, 2.09, 0.39], "Si97": [-1.85, 2.08, -1.26], "Si92": [-1.2, -1.53, -2.43], "Si117": [-0.89, 2.67, 1.36], "O201": [2.73, -1.58, 0.21], "Ge93": [1.92, 1.25, -2.27], "O165": [-0.62, 2.0, 2.78], "Si123": [2.95, -0.98, 1.69], "Si124": [0.71, -1.11, 3.49], "O182": [-2.84, -2.47, 0.57], "Si99": [-3.0, -2.29, -1.07], "O185": [0.29, -2.58, 3.01], "O203": [-0.59, -0.3, 3.95], "O151": [3.99, 0.24, 1.76], "Ge83": [-2.45, -0.15, -3.92], "Ge82": [0.51, 2.71, -3.72]}}], "hydrogen's_vibrations_in_r²SCAN": {"charge": "0", "stretches_with_only_that_bond's_atoms_moving_per_cm": [{"bond": "O213–H214", "length_angstrom": 0.966, "with_H": {"harmonic": 3681, "anharmonic_fundamental": 3460}, "with_D": {"harmonic": 2680, "anharmonic_fundamental": 2563}}]}, "higher_forms_with_the_passivant": {"charge 0": {"r²SCAN": [{"eV_higher": 0.1, "net_spin_moment_mu_B": 0, "new_bonds_angstrom": {"Ge100–O213": 1.8, "O213–H214": 0.96}}]}}, "run_times": ["r²SCAN relaxation in our DFT code, 14 runs (211 to 213 atoms): 55 to 339 s each on 16 vCPUs (AMD EPYC, Intel Xeon).", "search of the defect's forms with the learned potential PET-MAD, 3 runs (211 to 213 atoms): 108 to 351 s each on 16 vCPUs (AMD EPYC, Intel Xeon).", "r²SCAN single point with a search for lower states in our DFT code, 5 runs (211 to 213 atoms): 116 to 162 s each on 16 vCPUs (AMD EPYC).", "r²SCAN rough single points on the proposed forms in our DFT code, 6 runs (211 to 213 atoms): 25 to 96 s each on 16 vCPUs (AMD EPYC, Intel Xeon).", "HSE06 relaxation in our DFT code, 2 runs (212 to 213 atoms): 328 to 420 s each on 16 vCPUs (AMD EPYC).", "HSE06 single point with a search for lower states in our DFT code, 4 runs (211 to 212 atoms): 37 to 40 s each on one H200.", "HSE06 relaxation in our DFT code, 3 runs (211 atoms): 20 s each on one H200.", "HISS single point with a search for lower states in our DFT code, 3 runs (211 atoms): 56 to 77 s each on one H200.", "HISS single point with a search for lower states in our DFT code (212 atoms): 64 s on one H100.", "TASK single point with a search for lower states in our DFT code, 4 runs (211 to 212 atoms): 139 to 318 s each on 16 vCPUs (AMD EPYC).", "relaxations with a learned potential, and not DFT, 2 runs (213 atoms): 7 to 14 s each on one shared H100.", "HSE06 single point with a search for lower states in our DFT code (213 atoms): 621 s on 32 vCPUs (AMD EPYC).", "HISS single point with a search for lower states in our DFT code (213 atoms): 703 s on 32 vCPUs (AMD EPYC).", "r²SCAN displacements of hydrogen in our DFT code (213 atoms): 341 s on 16 vCPUs (AMD EPYC)."]}